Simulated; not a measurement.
{"formula": "BiCrO3", "space_group": "R3m", "property": "magnetic ground state among collinear orders", "method": {"name": "r²SCAN+U (U = 1 eV on Cr)", "program": "dft", "known_error": "On oxides and halides with a U in our tests, it told rightly whether a magnet has a net moment or is an antiferromagnet in 158 of 184, missed measured ordered moments by 0.3 μB on average, and gave an order to 10 of 11 that really have none. Its competing phases and elements may have used any of our builds. Put on one zero, their energies agreed within 0.13 meV per atom in nine of ten, but about one magnetic run in fifty ended in another state."}, "notes": ["The moments are spins alone, and a site's is that within a sphere whose radius is about 0.4 of its atom's shortest bond.", "The values with spin–orbit coupling rest on a further run, with no atom moved and the spins started along c. All the others leave it out.", "In our tests on oxides, the gap in r²SCAN with a U missed measured ones by 0.5 eV on average, and was about as often too wide as too narrow.", "With spin–orbit coupling a gap in r²SCAN+U is usually too narrow, so it needn't be nearer the real one than the gap without."], "caution": "Some of these results are doubtful; see the notes after them.", "values": {"magnetic_order": "antiferromagnetic", "kind_of_order_is_decided_in_this_method": true, "net_moment_μB_per_formula_unit": 0.0, "site_moments_μB": {"Cr": [2.37, -2.37]}, "with_spin_orbit": {"sizes_of_spin_moments_μB": {"Cr": 2.37}}, "without_it_on_the_same_k_points": {"sizes_of_spin_moments_μB": {"Cr": 2.37}}, "list_of_orders": [{"order": "the ground state's order (spins opposed in all of the Cr–Cr pairs at 3.96 Å, none at 5.54 Å and none at 5.65 Å)", "energy_meV_per_magnetic_atom": -26}, {"order": "spins opposed in 5/6 of the Cr–Cr pairs at 3.96 Å, 1/3 at 5.54 Å and 1/3 at 5.65 Å", "energy_meV_per_magnetic_atom": -23}, {"order": "spins opposed in 2/3 of the Cr–Cr pairs at 3.96 Å, 2/3 at 5.54 Å and 2/3 at 5.65 Å", "energy_meV_per_magnetic_atom": -19.4}, {"order": "spins opposed in 2/3 of the Cr–Cr pairs at 3.96 Å, 2/3 at 5.54 Å and 1/3 at 5.65 Å", "energy_meV_per_magnetic_atom": -19.3}, {"order": "parallel spins", "energy_meV_per_magnetic_atom": 0}]}, "measured": ["Measured on BiCrO3 (C2/c): saturation moment per atom 0.01 μB (in a saturating field, approximate weak net moment of antiferromagnet, below 120 K)."], "structure": {"cell": {"a": 5.53, "c": 6.977}, "sites": [["Bi", "3a", 0, 0, 0], ["Cr", "3a", 0, 0, 0.4234], ["O", "9b", 0.1586, 0.8414, 0.2332]], "relaxed_in": "r²SCAN+U (U = 1 eV on Cr)", "starting_structure": "a calculated one from the Open Quantum Materials Database"}, "ground_state": {"method": "r²SCAN+U", "program": "dft", "energy_above_hull_meV_per_atom": 44}, "notes_on_the_results": {"notes": ["By their coarse meshes of k-points, the list's energies can be several meV off.", "The crystal's relaxation began in space group Cm with 5 atoms in the primitive cell, and ended within 0.03 Å of the higher symmetry of space group R3m.", "Another structure of this formula, one from the Materials Project in space group Pnma, lies 25 meV per atom below the crystal.", "Another structure of this formula, a measured one (COD 4004038) in space group C2/c, lies 24 meV per atom below the crystal.", "Spins are opposed in all of the Cr–Cr pairs at 3.95 Å and in none at 5.53 Å. The spins form alternating (001) layers, 2.3 Å apart. The pairs that O bridges at over 140° are Cr–O–Cr at 3.95 Å (170°), all opposed.", "This is the lowest state found from nine collinear starts. The list's distances and energies, per Cr, are from rougher runs with fewer k-points, on the structure relaxed from parallel spins. With the two compared states relaxed and with the full k-points, this state lies 31 meV per Cr below parallel spins. The list leaves out further states, from −19.3 up."]}}